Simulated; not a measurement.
{"formula": "ScZrNiCu", "space_group": "Amm2", "property": "relaxed structure and formation energy", "method": {"name": "r²SCAN", "program": "dft", "known_error": "On alloys and other crystals with few anions or none in our tests, it missed measured formation enthalpies by 0.05 eV per atom and volumes by 1.5% on average. Its competing phases and elements may have used any of our builds. Put on one zero, their energies agreed within 0.13 meV per atom in nine of ten, but about one magnetic run in fifty ended in another state."}, "notes": ["A learned potential took the relaxation's first steps, and DFT finished it. No distortion of lower symmetry was looked for, except any that an order of spins or orbitals brings, so the crystal may be unstable against one.", "The hull is built from a list of measured and predicted phases of these elements, in the same method. Most of those were relaxed by a learned potential and then loosely by DFT, which in a few left the potential's cell as it was.", "In our tests the cohesive energies of 22 transition metals missed by 0.4 eV per atom on average, and a compound carries its elements' errors in proportion.", "The states at the Fermi level are averaged over about 0.1 eV.", "Our list of phases has no other structure of this formula, so none was compared."], "caution": "Some of these results are doubtful; see the notes after them.", "structure": {"cell": {"a": 4.103, "b": 3.264, "c": 10.103}, "sites": [["Sc", "2a", 0, 0, 0], ["Zr", "2b", 0.5, 0, 0.2798], ["Ni", "2a", 0, 0, 0.7225], ["Cu", "2b", 0.5, 0, 0.5622]], "relaxed_in": "r²SCAN", "before_relaxation": {"source": "a calculated one from the Alexandria database", "space_group": "Amm2", "cell": {"a": 4.147, "b": 3.293, "c": 10.11}, "sites": [["Sc", "2a", 0, 0, 0], ["Zr", "2b", 0.5, 0, 0.2821], ["Ni", "2a", 0, 0, 0.7234], ["Cu", "2b", 0.5, 0, 0.5632]]}}, "values": {"formation_energy_eV_per_atom": -0.323, "energy_above_hull_meV_per_atom": 39, "cohesive_energy_eV_per_atom": 4.89, "band_gap_eV": 0.0, "states_at_fermi_level_per_eV_per_atom": 0.73, "unenhanced_sommerfeld_coefficient_mJ_per_K2_per_mol_of_atoms": 1.71, "density_g_per_cm3": 6.34, "volume_Å3_per_atom": 16.91, "magnetic_order": "none", "dimensions_of_bonding": 3, "is_polar": true, "nearest_neighbours_Å": {"Ni–Cu": 2.61, "Zr–Ni": 2.68, "Sc–Cu": 2.7}, "neighbours": {"Sc": "4 Cu at 2.70 Å, 3 Ni (2 at 2.78 and 1 at 2.80 Å), 2 Sc at 3.26 Å and 6 Zr (4 at 3.44 and 2 at 3.49 Å)", "Zr": "4 Ni at 2.68 Å, 3 Cu (2 at 2.74 and 1 at 2.85 Å), 2 Zr at 3.26 Å and 6 Sc (4 at 3.44 and 2 at 3.49 Å)", "Ni": "2 Cu at 2.61 Å, 4 Zr at 2.68 Å and 3 Sc (2 at 2.78 and 1 at 2.80 Å)", "Cu": "2 Ni at 2.61 Å, 4 Sc at 2.70 Å and 3 Zr (2 at 2.74 and 1 at 2.85 Å)"}, "shortest_distances_of_other_pairs_Å": {"Ni–Ni": 3.26, "Cu–Cu": 3.26}, "lowest_mixture_of_other_formulas": [{"formula": "ScCu", "space_group": "Pm-3m", "share_of_atoms": 0.5, "formation_energy_eV_per_atom": -0.27, "structure_is_from": "the Materials Project"}, {"formula": "ZrNi", "space_group": "Cmcm", "share_of_atoms": 0.5, "formation_energy_eV_per_atom": -0.456, "structure_is_from": "the Materials Project"}], "energy_above_that_mixture_meV_per_atom": 39}, "notes_on_the_results": {"notes": ["In a separate calculation of its elastic constants at 0 K, a strain lowered the structure's energy, so it came out mechanically unstable. These values are for it undistorted.", "The formation energy is relative to hcp Sc (ferromagnetic in r²SCAN, unlike the real metal; the moments lower that metal by about 40 meV per Sc atom), ω-Zr (lower in r²SCAN than its usual form), ferromagnetic fcc Ni and fcc Cu.", "No lower state came from starting with parallel or opposed spins."]}, "run_times": {"relaxation_and_ground_state": ["The learned potential PET-OMat, first guess at the structure, which DFT may not use (4 atoms): 8 s on 4 vCPUs (AMD EPYC).", "r²SCAN single point, 11 runs: from 8 s (4 atoms, 480 k-points, light settings) to 49 s (8 atoms, 270 k-points, spin-polarised, light settings) on 4 vCPUs, summing to 4.0 min.", "r²SCAN relaxation (4 atoms, 576 k-points, 6 steps): 23 s on 4 vCPUs (Intel Xeon).", "r²SCAN relaxation (4 atoms, 3,072 k-points, 5 steps): 26 s on 16 vCPUs (AMD EPYC).", "r²SCAN single point with band energies (4 atoms, 648 k-points, bands at 506 k-points): 18 s on 4 vCPUs (Intel Xeon).", "Together these used 26 vCPU-minutes."]}}